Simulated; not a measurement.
{"formula": "Cu2AgZn", "space_group": "Pmmn", "property": "relaxed structure and formation energy", "method": {"name": "r²SCAN", "program": "dft", "known_error": "On alloys and other crystals with few anions or none in our tests, it missed measured formation enthalpies by 0.05 eV per atom and volumes by 1.5% on average. Its competing phases and elements may have used any of our builds. Put on one zero, their energies agreed within 0.13 meV per atom in nine of ten, but about one magnetic run in fifty ended in another state."}, "notes": ["A learned potential took the relaxation's first steps, and DFT finished it. No distortion of lower symmetry was looked for, except any that an order of spins or orbitals brings, so the crystal may be unstable against one.", "The hull is built from a list of measured and predicted phases of these elements, in the same method. Most of those were relaxed by a learned potential and then loosely by DFT, which in a few left the potential's cell as it was.", "In our tests the cohesive energies of 22 transition metals missed by 0.4 eV per atom on average, and a compound carries its elements' errors in proportion.", "The states at the Fermi level are averaged over about 0.1 eV.", "The formation energy is relative to fcc Cu, fcc Ag and hcp Zn.", "Our list of phases has no other structure of this formula, so none was compared."], "values": {"formation_energy_eV_per_atom": 0.009, "energy_above_hull_meV_per_atom": 74, "cohesive_energy_eV_per_atom": 3.02, "band_gap_eV": 0.0, "states_at_fermi_level_per_eV_per_atom": 0.25, "unenhanced_sommerfeld_coefficient_mJ_per_K2_per_mol_of_atoms": 0.58, "density_g_per_cm3": 9.28, "volume_Å3_per_atom": 13.43, "magnetic_order": "none", "dimensions_of_bonding": 3, "is_polar": false, "nearest_neighbours_Å": {"Cu–Zn": 2.56, "Ag–Zn": 2.66}, "neighbours": {"Cu": "4 Zn (1 at 2.56, 2 at 2.63 and 1 at 2.85 Å), 4 Cu (2 at 2.59, 1 at 2.64 and 1 at 2.67 Å) and 4 Ag (3 at 2.69 and 1 at 2.70 Å) [anticuboctahedron]", "Ag": "4 Zn (2 at 2.66 and 2 at 2.69 Å) and 8 Cu (6 at 2.69 and 2 at 2.70 Å) [anticuboctahedron]", "Zn": "8 Cu (2 at 2.56, 4 at 2.63 and 2 at 2.85 Å) and 4 Ag (2 at 2.66 and 2 at 2.69 Å) [anticuboctahedron]"}, "shortest_distances_of_other_pairs_Å": {"Ag–Ag": 3.71, "Zn–Zn": 3.85}, "lowest_mixture_of_other_formulas": [{"formula": "Cu3Zn", "space_group": "Pm-3m", "share_of_atoms": 0.579, "formation_energy_eV_per_atom": -0.076, "structure_is_by_analogy": true}, {"formula": "Ag", "share_of_atoms": 0.25}, {"formula": "Cu5Zn8", "space_group": "I-43m", "share_of_atoms": 0.171, "formation_energy_eV_per_atom": -0.126, "structure_is_from": "the Materials Project"}], "energy_above_that_mixture_meV_per_atom": 74}, "structure": {"origin_choice": 2, "cell": {"a": 4.306, "b": 5.304, "c": 4.705}, "sites": [["Cu", "4e", 0.25, 0.0014, 0.1538], ["Ag", "2a", 0.25, 0.25, 0.6533], ["Zn", "2b", 0.25, 0.75, 0.6895]], "relaxed_in": "r²SCAN", "before_relaxation": {"source": "a calculated one from the Open Quantum Materials Database", "space_group": "Pmmn", "origin_choice": 2, "cell": {"a": 4.378, "b": 5.379, "c": 4.719}, "sites": [["Cu", "4e", 0.25, 0.0008, 0.1562], ["Ag", "2a", 0.25, 0.25, 0.6571], ["Zn", "2b", 0.25, 0.75, 0.6871]]}}, "notes_on_the_results": {"notes": ["No lower state came from starting with parallel spins."]}, "run_times": {"relaxation_and_ground_state": ["The learned potential PET-MAD, first guess at the structure, which DFT may not use (8 atoms): 11 s on 4 vCPUs (Intel Xeon).", "r²SCAN single point, 5 runs (8 atoms): from 14 s (300 k-points, light settings) to 29 s (864 k-points) on 4 vCPUs (Intel Xeon), summing to 1.8 min.", "r²SCAN relaxation, 2 runs (8 atoms): 10 s (360 k-points, 7 steps) and 12 s (864 k-points, 6 steps) on 16 vCPUs (AMD EPYC).", "r²SCAN single point with band energies (8 atoms, 420 k-points, bands at 360 k-points): 8 s on 16 vCPUs (AMD EPYC).", "Together these used 16 vCPU-minutes."]}}